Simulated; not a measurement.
{"formula": "K2Ag(CO3)2", "space_group": "C2/m", "property": "relaxed structure and formation energy", "method": {"name": "r²SCAN", "program": "dft", "known_error": "On oxides and halides in our tests, it missed measured formation enthalpies by 0.07 eV per atom and volumes by 1% on average. Its competing phases and elements may have used any of our builds. Put on one zero, their energies agreed within 0.13 meV per atom in nine of ten, but about one magnetic run in fifty ended in another state."}, "notes": ["A learned potential took the relaxation's first steps, and DFT finished it. No distortion of lower symmetry was looked for, except any that an order of spins or orbitals brings, so the crystal may be unstable against one.", "The hull is built from a list of measured and predicted phases of these elements, in the same method. Most of those were relaxed by a learned potential and then loosely by DFT, which in a few left the potential's cell as it was.", "In our tests the cohesive energies of 22 transition metals missed by 0.4 eV per atom on average, and a compound carries its elements' errors in proportion.", "A label such as O1 counts that element's sites, in the structure's order.", "The formation energy is relative to bcc K, fcc Ag, graphite and O₂ molecules.", "Our list of phases has no other structure of this formula, so none was compared.", "Its gap is called direct or indirect in the zone of the magnetic cell, which is twice as large as the crystal's primitive cell and folds its bands.", "r²SCAN can choose the wrong magnetic order, or give one to a crystal that really has none."], "caution": "Some of these results are doubtful; see the notes after them.", "structure": {"cell": {"a": 10.773, "b": 5.101, "c": 6.293, "beta": 114.6}, "sites": [["K", "4i", 0.1909, 0, 0.6905], ["Ag", "2a", 0, 0, 0], ["C", "4i", 0.4885, 0, 0.2296], ["O", "4i", 0.3611, 0, 0.1489], ["O", "8j", 0.061, 0.2846, 0.2764]], "relaxed_in": "r²SCAN", "before_relaxation": {"source": "a calculated one from the Alexandria database", "space_group": "C2/m", "cell": {"a": 11.354, "b": 5.175, "c": 6.509, "beta": 116.8}, "sites": [["K", "4i", 0.1933, 0, 0.6958], ["Ag", "2a", 0, 0, 0], ["C", "4i", 0.4955, 0, 0.2316], ["O", "4i", 0.3714, 0, 0.1533], ["O", "8j", 0.0665, 0.2863, 0.2774]]}}, "values": {"formation_energy_eV_per_atom": -1.504, "energy_above_hull_meV_per_atom": 0, "cohesive_energy_eV_per_atom": 4.85, "band_gap_eV": 0.46, "gap_is_direct": false, "least_direct_gap_eV": 0.48, "density_g_per_cm3": 3.23, "volume_Å3_per_atom": 14.29, "magnetic_order": "antiferromagnetic", "kind_of_order_is_decided_in_this_method": true, "net_moment_μB_per_formula_unit": 0.0, "dimensions_of_bonding": 3, "is_polar": false, "nearest_neighbours_Å": {"C–O": 1.25, "Ag–O": 2.15, "K–O": 2.7}, "neighbours": {"K": "9 O at 2.70 to 3.16 Å", "Ag": "4 O at 2.15 Å [AgO₄ square, angles 85 to 95°]", "C": "3 O (1 at 1.25 and 2 at 1.31 Å)", "O1": "1 C at 1.25 Å and 3 K (1 at 2.70 and 2 at 2.88 Å)", "O2": "1 C at 1.31 Å, 1 Ag at 2.15 Å (C–O–Ag 116°) and 3 K (1 at 2.80, 1 at 2.82 and 1 at 3.16 Å)"}, "shortest_distances_of_other_pairs_Å": {"K–C": 3.28, "K–Ag": 3.37, "K–K": 3.8}, "lowest_mixture_of_other_formulas": [{"formula": "KAgCO3", "space_group": "Ibca", "share_of_atoms": 0.545, "formation_energy_eV_per_atom": -1.424, "structure_is_from": "the Materials Project"}, {"formula": "K2C2O5", "space_group": "P2_1", "share_of_atoms": 0.409, "formation_energy_eV_per_atom": -1.768, "structure_is_from": "our own calculations"}, {"formula": "O2", "space_group": "C2/m", "share_of_atoms": 0.045, "formation_energy_eV_per_atom": -0.028, "structure_is_from": "the Materials Project"}], "energy_above_that_mixture_meV_per_atom": -2}, "notes_on_the_results": {"notes": ["Through its 4 O, Ag shares corners with 4 C. Through its 3 O, C shares corners with 2 Ag. That count leaves out K.", "In r²SCAN, a gap as narrow as this crystal's is often half the real one, or less."]}, "run_times": {"relaxation_and_ground_state": ["The learned potential PET-MAD, first guess at the structure, which DFT may not use (11 atoms): 11 s on 4 vCPUs (AMD EPYC).", "r²SCAN single point, 6 runs (11 atoms): from 12 s (60 k-points, spin-polarised) to 20 s (196 k-points, light settings) on 4 vCPUs (Intel Xeon), summing to 88 s.", "r²SCAN single point, 10 runs: from 4 s (11 atoms, 200 k-points, spin-polarised, light settings) to 38 s (22 atoms, 288 k-points, spin-polarised) on 16 vCPUs, summing to 2.2 min.", "r²SCAN relaxation, 3 runs (spin-polarised): from 22 s to 36 s (both of those: 11 atoms, 240 k-points, 8 steps) on 16 vCPUs (Intel Xeon), summing to 81 s.", "r²SCAN single point with band energies, 3 runs (22 atoms, 288 k-points, spin-polarised): from 20 s (bands at 30 k-points) to 77 s (bands at 127 k-points) on 16 vCPUs, summing to 2.5 min.", "Together these used 1.7 vCPU-hours."]}}